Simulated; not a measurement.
{"formula": "Y2FeGa", "space_group": "P4/mmm", "property": "magnetic ground state among collinear orders", "method": {"name": "r²SCAN", "program": "dft", "known_error": "On metals of V to Ni other than oxides and halides in our tests, it told rightly whether a magnet has a net moment or is an antiferromagnet in 82 of 96, made strong magnets' net moments 14% too large on average, and gave moments to 13 of 22 that have no magnetic order. Its competing phases and elements may have used any of our builds. Put on one zero, their energies agreed within 0.13 meV per atom in nine of ten, but about one magnetic run in fifty ended in another state."}, "notes": ["The moments are spins alone, and a site's is that within a sphere whose radius is about 0.4 of its atom's shortest bond.", "r²SCAN puts the magnetic metals Cr, Fe and Co too low in energy beside many of their compounds, so one that has been made can seem unstable, most of all where that element is among its competing phases.", "Plain r²SCAN's moments in the antiferromagnetic metals that we tested were about right where the measured ones are large, but 1 to 2 μB too high where those are about 2 μB or less. Plain r²SCAN also gives moments, small or large, to many metals that have no magnetic order."], "caution": "Some of these results are doubtful; see the notes after them.", "values": {"magnetic_order": "antiferromagnetic", "kind_of_order_is_decided_in_this_method": false, "net_moment_μB_per_formula_unit": 0.0, "site_moments_μB": {"Y": [0.18, -0.18], "Fe": [2.73, -2.73]}, "list_of_orders": [{"order": "parallel spins", "energy_meV_per_magnetic_atom": 0}, {"order": "the ground state's order (spins opposed in none of the Fe–Fe pairs at 3.49 Å, none at 4.93 Å and all at 7.30 Å)", "energy_meV_per_magnetic_atom": 1.7}, {"order": "spins opposed in 1/4 of the Fe–Fe pairs at 3.49 Å, half at 4.93 Å and all at 7.30 Å", "energy_meV_per_magnetic_atom": 69}, {"order": "spins opposed in half of the Fe–Fe pairs at 3.49 Å, all at 4.93 Å and all at 7.30 Å", "energy_meV_per_magnetic_atom": 84}, {"order": "spins opposed in all of the Fe–Fe pairs at 3.49 Å, none at 4.93 Å and all at 7.30 Å", "energy_meV_per_magnetic_atom": 124}]}, "structure": {"cell": {"a": 3.493, "c": 7.239}, "sites": [["Y", "2g", 0, 0, 0.2431], ["Fe", "1c", 0.5, 0.5, 0], ["Ga", "1d", 0.5, 0.5, 0.5]], "relaxed_in": "r²SCAN", "starting_structure": "a calculated one from the Alexandria database"}, "ground_state": {"method": "r²SCAN", "program": "dft", "energy_above_hull_meV_per_atom": 190}, "notes_on_the_results": {"notes": ["By their coarse meshes of k-points, the list's energies can be several meV off.", "The magnetic order is undecided, since the lowest states are too close to rank with confidence. One of them has a net moment of 1.9 μB per formula unit, and the values are for another. Spins are parallel out to 6.99 Å, and opposed in all of the Fe–Fe pairs at 7.24 Å and in none at 7.81 Å. The spins form alternating (001) layers, 7.2 Å apart.", "This is the lowest state found from nine collinear starts. The list's distances and energies, per Fe, are from rougher runs with fewer k-points, on the structure relaxed from parallel spins. With the two compared states relaxed and with the full k-points, this state lies 0.6 meV per Fe below parallel spins. The list leaves out further states, from +111 up."]}}